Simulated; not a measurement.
{"formula": "GdCd4O(BO3)3", "space_group": "Cm", "property": "altermagnetism and spin splitting", "method": {"name": "r²SCAN", "program": "dft", "known_error": "Its classing of a given order agreed with a second analysis for all 137 antiferromagnets in our tests, so it is as sure as the calculated order and structure."}, "notes": ["The remaining notes are on the crystal's structure and ground state.", "The gap in r²SCAN is typically 20 to 30% too narrow, by our tests.", "r²SCAN can choose the wrong magnetic order, or give one to a crystal that really has none."], "values": {"is_altermagnet": false, "largest_spin_moment_within_a_sphere_μB": 6.84}, "structure": {"cell": {"a": 7.934, "b": 15.711, "c": 3.528, "beta": 100.12}, "sites": [["Gd", "2a", 0.0018, 0, -0.0058], ["Cd", "4b", 0.1435, 0.3874, 0.336], ["Cd", "4b", 0.2677, 0.1842, 0.6394], ["B", "2a", 0.3752, 0, 0.7082], ["B", "4b", 0.4579, 0.3036, 0.091], ["O", "2a", 0.2011, 0, 0.5849], ["O", "2a", 0.8224, 0, 0.4209], ["O", "4b", 0.0968, 0.1435, 0.0736], ["O", "4b", 0.298, 0.3255, 0.8963], ["O", "4b", 0.4614, 0.0764, 0.7691], ["O", "4b", 0.4797, 0.232, 0.3158]], "relaxed_in": "r²SCAN", "starting_structure": "a measured one from the Crystallography Open Database"}, "ground_state": {"method": "r²SCAN", "program": "dft", "energy_above_hull_meV_per_atom": 6, "magnetic_order": "antiferromagnetic"}, "notes_on_the_results": {"notes": ["In the calculated order, spins are opposed in all of the Gd–Gd pairs at 3.53 Å. The real crystal's pattern can be another.", "It isn't an altermagnet, since a translation takes one spin's atoms to the other's, which makes the two spins' bands the same at every k-point. None of the orders that were searched is one."]}}